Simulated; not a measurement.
{"property": "how strain changes a hop's barrier", "host": "zinc-blende GaP", "formula": "GaP", "defect": "an interstitial C", "symbol": "C_i", "method": "Plane-wave PAW DFT, in a supercell of 256 sites with one k-point away from Γ, Gaussian smearing of 0.01 eV and no symmetry, at 0 K and without vibrations, dispersion or spin–orbit coupling. The starts are the lowest form and the highest saddle of the lowest path for long-range travel that a search with elastic bands had found in r²SCAN, without strain and with an older build. r²SCAN relaxed the atoms to 0.005 eV/Å without strain, and to 0.01 at each strain of the series. The saddle, to twice those forces, came from a minimum-mode search that tested its curvature and order once but not its ends, and was mostly followed by relaxations across that mode and our own Newton steps along it. HSE06 and PBEsol each moved the atoms again, without strain. Each method has its own lattice and elastic constants, and its cutoff's middle is 450 eV in r²SCAN, 390 eV in HSE06 and 390 eV in PBEsol. Each relaxed cell was searched for lower electronic states. A strained one starts from the unstrained structure and magnetic order, so another form may come lower under strain. Dipoles come from the stress less the perfect supercell's, averaged over the defect's own symmetry. Charged formation energies have Kumagai and Oba's correction, with r²SCAN's static permittivity and its slope in the strain. Their dipoles take the band edge's own slope, in place of the program's estimated offset. A barrier is a plain difference of energies.", "known_error": "This kind missed its check against measurements. The main methods missed five measured migration volumes, all small, by 93% of their mean size on average. Only one was in a host with a gap, germanium, where r²SCAN has the right sign but over twice the size. No saddle's anisotropy was checked. A migration volume can depend on the supercell's size, mostly in oxides and Ge. In r²SCAN a larger supercell changed 13 of 77 migration volumes by over 10% and 0.5 Å³, with a median of 19% among those. Ten of them were among the 32 in oxides, and two among the five in Ge.", "definitions": "Strain and stress are positive in tension. The conventional cell's a lies along x and its b in the plane of x and y, and tensors are listed as xx, yy, zz, yz, xz and xy. The elastic dipole is minus the formation energy's slope in the strain, with the atoms' chemical potentials fixed. The relaxation volume is that energy's slope in the pressure, where 1 Å³ is 6.24 meV/GPa. It's the crystal's change of volume at a fixed number of sites. An atom's listed neighbours are only its nearest, and may leave out bonds that are over about a tenth longer. A charged defect's values depend on where its electrons go, and have the Fermi level tied to the valence band's top unless they name the conduction band. Where a strain splits either edge, dipoles and slopes take its mean. The barrier is the saddle's energy over the lowest form's, which needn't lie beside it, and leaves out the defect's formation. The migration dipole is the saddle's less the mean over the lowest form's orientations, and a positive migration volume means that pressure raises the barrier. Under biaxial strain the crystal is a film on the named plane with a free face, and under uniaxial stress a bar along the named direction with free sides, both by linear elasticity. Slopes are for the printed orientation under each equivalent plane or direction. The series takes at each sign the one that lowers the energy most, as if the defect could turn, and does so for the form and the saddle separately, so it gives the easiest copy of this hop, which needn't be enough for long-range travel. The barrier's slopes hold only while a strain splits the lowest form's orientations by less than kT.", "notes": ["This charge needn't be the stable one at a given Fermi level."], "host_crystal": {"space_group": "F-43m", "a_b_c_Å": {"r²SCAN": [5.452, 5.452, 5.452], "HSE06": [5.465, 5.465, 5.465], "PBEsol": [5.438, 5.438, 5.438]}, "volume_per_atom_Å3": {"r²SCAN": 20.26, "HSE06": 20.4, "PBEsol": 20.1}, "bulk_modulus_GPa": {"r²SCAN": 88, "HSE06": 88, "PBEsol": 85}, "elastic_constants_in_r²SCAN_GPa": {"C11": 142, "C12": 61, "C44": 73}, "band_gap_eV": {"r²SCAN": 1.85, "HSE06": 2.27, "PBEsol": 1.46}, "gap_under_pressure_meV_per_GPa": {"r²SCAN": -19.1, "HSE06": -20.1, "PBEsol": -21.1}}, "lowest_form": {"charge": 2, "net_spin_μB": 0, "structure_in_r²SCAN": {"point_group_within_0.04_Å": "mm2", "in_words": "One C has 2 P at 1.75 Å and 1 Ga at 1.91 Å, and lies 1.06 Å from a site of Ga, which in the perfect crystal has 4 neighbours at a mean 2.36 Å. One Ga has 1 C at 1.91 Å and 2 P at 2.24 Å, and lies 0.85 Å from a site of Ga, which in the perfect crystal has 4 neighbours at a mean 2.36 Å. The host's other largest moves are P by 0.35 Å, P by 0.35 Å, P by 0.32 Å and P by 0.32 Å.", "nearest_atoms_Å": ["Ga 0.00 0.00 0.96", "C 0.00 0.00 -0.96", "P -1.18 -1.18 -1.50", "P 1.18 1.18 -1.50", "P 1.49 -1.49 1.73", "P -1.49 1.49 1.73"]}, "Bader_charges_and_volumes_in_r²SCAN": "C -1.78 e and 16.1 Å³; Ga +0.98 e and 15.0 Å³; the perfect host's Ga +0.92 e and 14.7 Å³; the perfect host's P -0.92 e and 25.8 Å³", "elastic_dipole_eV": {"r²SCAN": [3.4, 3.4, 18.4, 0.0, 0.0, -4.1], "HSE06": [3.6, 3.6, 18.3, 0.0, 0.0, -4.8], "PBEsol": [3.0, 3.0, 16.9, 0.0, 0.0, -3.4]}, "relaxation_volume_Å3": {"r²SCAN": 15.3, "HSE06": 15.5, "PBEsol": 14.4}, "relaxation_volume_with_the_Fermi_level_at_the_conduction_band_Å3": {"r²SCAN": 9.1, "HSE06": 9.0, "PBEsol": 7.7}}, "saddle": {"charge": 2, "net_spin_μB": 0, "structure_in_r²SCAN": {"point_group_within_0.04_Å": "m", "in_words": "One C lies between the sites, with 1 P at 1.65 Å and 1 Ga at 1.86 Å. One Ga has 1 C at 1.86 Å and 2 P at 2.27 Å, and lies 0.75 Å from a site of Ga, which in the perfect crystal has 4 neighbours at a mean 2.36 Å. The host's other largest moves are P by 0.43 Å, Ga by 0.33 Å and Ga by 0.33 Å.", "nearest_atoms_Å": ["Ga -0.35 0.35 -0.79", "C 0.35 -0.35 0.79", "P 1.35 -1.35 1.66", "P -1.68 -1.27 -1.67", "P 1.27 1.68 -1.67", "Ga -0.30 -2.74 2.87", "Ga 2.74 0.30 2.87"]}, "Bader_charges_and_volumes_in_r²SCAN": "C -1.30 e and 17.2 Å³; Ga +1.00 e and 14.1 Å³", "elastic_dipole_eV": {"r²SCAN": [8.0, 8.0, 15.8, -3.3, 3.3, 2.7], "HSE06": [8.2, 8.2, 15.7, -3.0, 3.0, 3.2], "PBEsol": [7.6, 7.6, 14.4, -3.1, 3.1, 2.3]}, "relaxation_volume_Å3": {"r²SCAN": 19.3, "HSE06": 19.5, "PBEsol": 18.6}, "relaxation_volume_with_the_Fermi_level_at_the_conduction_band_Å3": {"r²SCAN": 13.2, "HSE06": 13.1, "PBEsol": 11.8}}, "hop": {"largest_moves_between_its_ends": "C by (1.0, -1.0, -0.1) Å and P by (0.7, -0.8, 0.3) Å", "barrier_eV": {"r²SCAN": 1.23, "HSE06": 1.32, "PBEsol": 1.27}, "migration_dipole_eV": {"r²SCAN": [-0.4, -0.4, 7.4, -3.3, 3.3, 2.7], "HSE06": [-0.3, -0.3, 7.3, -3.0, 3.0, 3.2], "PBEsol": [0.0, 0.0, 6.7, -3.1, 3.1, 2.3]}, "migration_volume_Å3": {"r²SCAN": 4.1, "HSE06": 4.1, "PBEsol": 4.2}, "slopes_of_the_barrier": {"meV_per_%_of_biaxial_strain": {"(0 0 1)": {"r²SCAN": 71, "HSE06": 68, "PBEsol": 61}, "(0 1 0), (1 0 0)": {"r²SCAN": -74, "HSE06": -72, "PBEsol": -67}}, "meV_per_%_of_strain_under_uniaxial_stress": {"[1 1 0]": {"r²SCAN": 8, "HSE06": 1, "PBEsol": 6}, "[1 -1 0]": {"r²SCAN": 62, "HSE06": 66, "PBEsol": 53}, "[1 0 -1], [0 1 1]": {"r²SCAN": -2, "HSE06": -5, "PBEsol": -1}, "[0 1 -1], [1 0 1]": {"r²SCAN": -70, "HSE06": -66, "PBEsol": -64}}}, "classical_rates_with_an_assumed_prefactor_of_1e13_per_s": {"at_400_°C": {"log10_of_hops_per_s": {"r²SCAN": 3.8, "HSE06": 3.1, "PBEsol": 3.5}, "factor_at_1_GPa_of_pressure": {"r²SCAN": 0.65, "HSE06": 0.65, "PBEsol": 0.64}, "range_of_the_methods_in_decades": 0.6}}}, "agreement_of_the_methods": "Each of the defect's volumes and slopes has 3 methods. Of the 9 that aren't close to zero, they agree on every sign, and their range is a median 9% of the largest size.", "series_in_r²SCAN": {"hydrostatic_pressure": {"volume_change_%": [-1.5, 0.0, 1.5], "pressure_GPa": [1.36, 0.0, -1.27], "lowest_form": {"mean_distance_from_C_to_its_2_nearest_P_Å": [1.746, 1.751, 1.754]}, "saddle": {"mean_distance_from_C_to_its_1_nearest_P_Å": [1.65, 1.652, 1.654]}, "barrier_eV": [1.267, 1.233, 1.2]}, "biaxial_strain_on_(0 0 1)_unless_another_is_named": {"strain_%": [-2.0, -1.0, 0.0, 1.0, 2.0], "stress_GPa": [-3.24, -1.57, 0.0, 1.46, 2.83], "volume_change_per_unit_strain": 1.15, "lowest_form": {"plane": ["(0 0 1)", "(0 0 1)", null, "(0 1 0)", "(0 1 0)"], "mean_distance_from_C_to_its_2_nearest_P_Å": [1.741, 1.746, 1.751, 1.752, 1.755]}, "saddle": {"plane": ["(0 0 1)", "(0 0 1)", null, "(0 1 0)", "(0 1 0)"], "mean_distance_from_C_to_its_1_nearest_P_Å": [1.642, 1.646, 1.652, 1.652, 1.651]}, "barrier_eV": [1.482, 1.352, 1.233, 1.25, 1.265]}, "uniaxial_stress_along_[1 1 0]_unless_another_is_named": {"strain_%": [-1.0, 0.0, 1.0], "stress_GPa": [-1.52, 0.0, 1.45], "volume_change_per_unit_strain": 0.56, "lowest_form": {"direction": ["[1 1 0]", null, "[1 0 -1]"], "mean_distance_from_C_to_its_2_nearest_P_Å": [1.748, 1.751, 1.752]}, "saddle": {"direction": ["[1 -1 0]", null, "[0 1 -1]"], "mean_distance_from_C_to_its_1_nearest_P_Å": [1.648, 1.652, 1.652]}, "barrier_eV": [1.305, 1.233, 1.208]}}, "run_times": ["r²SCAN relaxation and search for lower states of the perfect supercell, in the DFT code (256 atoms): 176 s on 32 vCPUs (AMD EPYC).", "r²SCAN relaxation and search for lower states, in the DFT code (257 atoms): 573 s on 32 vCPUs (AMD EPYC 9755).", "r²SCAN relaxations and searches for lower states under strain of the perfect supercell, in the DFT code, 7 runs (256 atoms): 316 to 649 s each on 32 vCPUs (AMD EPYC).", "r²SCAN relaxations and searches for lower states under strain, in the DFT code (257 atoms): 1,968 s on 32 vCPUs (AMD EPYC).", "r²SCAN saddle search and search for lower states, in the DFT code (257 atoms): 1,180 s on 32 vCPUs (Intel Xeon).", "r²SCAN saddle searches and searches for lower states under strain, in the DFT code (257 atoms): 4,037 s on 32 vCPUs (AMD EPYC 9755).", "HSE06 relaxation and search for lower states of the perfect supercell, in the DFT code (256 atoms): 56 s on one H200.", "HSE06 relaxation and search for lower states, in the DFT code (257 atoms): 80 s on one H100.", "HSE06 saddle search and search for lower states, in the DFT code (257 atoms): 84 s on one H100.", "PBEsol relaxation and search for lower states of the perfect supercell, in the DFT code (256 atoms): 196 s on 16 vCPUs (AMD EPYC).", "PBEsol relaxation and search for lower states, in the DFT code (257 atoms): 382 s on 16 vCPUs (AMD EPYC 9755).", "PBEsol saddle search and search for lower states, in the DFT code (257 atoms): 453 s on 16 vCPUs (Intel Xeon 6975P-C)."]}